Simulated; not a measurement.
{"formula": "Ga3AlAs4", "space_group": "P-43m", "property": "self-trapping of a carrier as a small polaron", "of": {"carrier": "electron"}, "method": {"name": "r²SCAN supercell at one k-point, searched from several distortions in PBEsol, with the carrier's self-interaction avoided by taking its energy from an orbital of the distorted, neutral cell and its forces from a run with a twentieth of it", "program": "VASP 6.6.1, with our DFT code for the permittivities", "known_error": "In 34 cases in oxides and halides, of which only three were free holes, it agreed with measurement on whether a carrier traps itself."}, "notes": ["A starting distortion around a single atom was calculated for Ga, and for no other element.", "The remaining notes are on the crystal's structure and ground state.", "The gap in r²SCAN is typically 20 to 30% too narrow, by our tests."], "values": {"trapping_energy_eV": 0.0}, "structure": {"cell": {"a": 5.671}, "sites": [["Ga", "3c", 0, 0.5, 0.5], ["Al", "1a", 0, 0, 0], ["As", "4e", 0.2498, 0.2498, 0.2498]], "relaxed_in": "r²SCAN", "starting_structure": "an ordered model of a disordered alloy, made by putting other elements into a structure from the Materials Project or the Crystallography Open Database and relaxing it with the learned potential PET-OMat"}, "ground_state": {"method": "r²SCAN", "program": "our DFT code", "energy_above_hull_meV_per_atom": 3, "magnetic_order": "none"}, "notes_on_the_results": {"notes": ["The supercell has 48 atoms, and its images lie 9.8 Å apart. In that cell, at one mean-value k-point, away from Γ, VASP relaxed two starting distortions with PBEsol, in which none bound the electron, and then the likeliest of them with r²SCAN. In r²SCAN, at that k-point, the undistorted cell's lowest empty orbital is 62% on Ga and 34% on As, counting only what lies within spheres about the atoms, which would miss much of it if it is s-like.", "No self-trapped electron was found. From the likeliest starting structure it spread too far to count as localised in both functionals, even when the forces that it exerts on the atoms were artificially increased. So the trapping energy is given as 0. A large polaron, wider than the cell, isn't ruled out."]}, "run_times": {"this_property": ["Our DFT code, r²SCAN single point (8 atoms, 54 k-points): 5 s on 4 vCPUs (AMD EPYC).", "Our DFT code, r²SCAN DFPT Γ-point phonons, permittivity and Born charges with their ground state (8 atoms, 128 k-points, 432-point k-mesh for the density and further k-points of its own for the field's response): 35 s on 16 vCPUs (AMD EPYC)."]}}